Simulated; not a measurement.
{"formula": "CsLiSO4", "space_group": "Pnma", "property": "point defect", "of": {"defect": "N on O's site", "site": ["O", "4c", 0.2653, 0.25, 0.7255]}, "method": {"name": "HSE06 supercell at one k-point, with the atoms held where r²SCAN left them after a search in PBEsol, and corrected for its size", "program": "VASP 6.6.1, with our DFT code for the band gap and the permittivities, and pydefect 0.10.1 for the correction"}, "notes": ["Each charge's spin was chosen at a k-point that splits degenerate levels, and in PBEsol unless another came close there, so a higher one may be the true one. Only the nearest neighbours are listed, so longer bonds may be left out.", "The remaining notes are on the crystal's structure and ground state.", "The gap in r²SCAN is typically 20 to 30% too narrow, by our tests."], "caution": "Some of these results are doubtful; see the notes after them.", "values": {"host_band_gap_eV": 7.13, "stable_charges": [1, 0, -1], "transition_levels": [{"charges": "+1/0", "above_valence_band_eV": 1.32, "below_conduction_band_eV": 5.8}, {"charges": "0/-1", "above_valence_band_eV": 3.29, "below_conduction_band_eV": 3.83}]}, "structure": {"cell": {"a": 8.659, "b": 5.456, "c": 9.567}, "sites": [["Cs", "4c", 0.0034, 0.25, 0.2184], ["Li", "4c", 0.3204, 0.25, 0.9171], ["S", "4c", 0.2091, 0.25, 0.5798], ["O", "4c", 0.0391, 0.25, 0.5783], ["O", "4c", 0.2653, 0.25, 0.7255], ["O", "8d", 0.2316, 0.5291, 0.0071]], "relaxed_in": "r²SCAN", "starting_structure": "a measured one from the Crystallography Open Database"}, "ground_state": {"method": "r²SCAN", "program": "our DFT code", "energy_above_hull_meV_per_atom": 0, "magnetic_order": "none"}, "notes_on_the_results": {"notes": ["The perfect crystal gains by a distortion that a defect or a carrier set off in another calculation, so it is probably unstable at 0 K, and these numbers are for the undistorted form.", "Charges from +1 to −1 were calculated, in a supercell of 56 atoms whose images lie 10.2 Å apart. There, at one mean-value k-point, away from Γ, VASP relaxed 14 defect structures with PBEsol, and then, with r²SCAN, the best at each charge that the defect held. A relaxation stops, often at its first step in the second functional, once it is predicted to gain under 4 meV more in the first or 8 meV in the second, and that gain is counted. One that runs out of steps may have up to 50 meV left. The size correction (after Kumagai and Oba) uses a static permittivity taken as 6.2 to 8.7 by axis. In our DFT code's perturbation theory with r²SCAN a polar vibration is imaginary, at 39i cm⁻¹, so the crystal has no static permittivity of its own, and that vibration is taken as real and very soft. Of three sites it is on the one that is lowest at a charge of −1, by 0.00 and 0.00 eV in PBEsol. Its other charges were started only there, and on another site its levels may differ.", "VASP then ran HSE06 on three of the defect's structures and on the perfect cell, with the atoms held. Those are the states that were stable in r²SCAN or might become so, and the hybrid hasn't tested any other charge. The valence-band top is the perfect cell's highest level, moved by r²SCAN's step from its k-point to the true top, and the gap of 7.1 eV is HSE06's by our DFT code.", "As the Fermi level rises through the gap, the defect's charge goes from +1 to 0, then −1. (+1/0) lies 1.32 eV above the valence-band top and 5.80 eV below the conduction-band bottom. (0/−1) lies 3.29 eV above the valence-band top and 3.83 eV below the conduction-band bottom.", "Counting from the valence-band top, the study from r²SCAN's energies, in the same gap, has (+1/0) at 1.33 eV; (0/−1) at 3.30 eV.", "At a charge of −1, it has 1 S at 1.48 Å and 1 Li at 1.87 Å, where O had 1 S at 1.48 Å and 1 Li at 1.89 Å. At a charge of 0, with one unpaired electron and 74% of the atoms' spin on one N, it has 1 S at 1.55 Å and 1 Li at 1.98 Å, where O had 1 S at 1.48 Å and 1 Li at 1.89 Å, and lies 0.4 Å off the site. At a charge of +1, with two unpaired electrons and 76% of the atoms' spin on one N, it has 1 S at 1.63 Å and 1 Li at 2.08 Å, where O had 1 S at 1.48 Å and 1 Li at 1.89 Å.", "HSE06 often makes so wide a gap too narrow, by a few tenths of an eV or, in the widest, by over 2 eV, so levels may lie further from one edge or both than is given, and one just inside the true gap may be missed.", "Another form of this crystal is 1 meV per atom lower, so this one may be unstable to a distortion that this supercell can't hold."], "on_the_method": {"known_error": "Only two deep acceptors' levels were checked, which were 0.06 and 0.13 eV deeper than measured."}}, "run_times": {"this_property": ["Our DFT code, r²SCAN single point (28 atoms, 24 k-points): 15 s on 4 vCPUs (AMD EPYC).", "Our DFT code, HSE06 single point (28 atoms, 18 k-points): 75 s on 16 vCPUs (AMD EPYC).", "Our DFT code, r²SCAN single point with band energies (28 atoms, 54 k-points, bands at 4 k-points): 20 s on 4 vCPUs (AMD EPYC).", "Our DFT code, r²SCAN DFPT Γ-point phonons, permittivity and Born charges with their ground state (28 atoms, 24 k-points, further k-points of its own for the field's response): 76 s on 16 vCPUs (AMD EPYC).", "pydefect, finite-size charge corrections, 14 runs: 2 to 3 s each on 4 vCPUs (AMD EPYC), summing to 32 s.", "Its runs, timed or not, include those on the perfect crystal, and the semilocal search for the defect's structures."]}}